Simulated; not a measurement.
{"formula": "Si3As4", "space_group": "P-43m", "property": "elastic stiffness", "method": {"name": "r²SCAN, from the stresses under strains of about 1% with the atoms relaxed, at 0 K", "program": "dft", "known_error": "In our tests of r²SCAN on semiconductors and insulators without moments, the bulk modulus was typically 6% from the measured one (167 crystals), and the shear modulus 4%, mostly too high (57)."}, "notes": ["The constants are the independent ones, in Voigt's notation.", "The first three moduli are a polycrystal's, as Hill's means of Reuss's and Voigt's bounds, and they give the sound speeds and the Debye temperature. The hydrostatic bulk modulus is a single crystal's, in the limit of zero pressure. The minimum conductivity is Cahill's estimate of what vibrations alone would carry in the same solid fully disordered, at high temperature, and isn't the crystal's.", "An elastically stable crystal can still have unstable vibrations."], "structure": {"cell": {"a": 5.328}, "sites": [["Si", "3c", 0, 0.5, 0.5], ["As", "4e", 0.224, 0.224, 0.224]], "relaxed_in": "r²SCAN", "starting_structure": "a calculated one from the Materials Project"}, "values": {"bulk_modulus_GPa": 65.8, "shear_modulus_GPa": 46.4, "young_modulus_GPa": 113, "poisson_ratio": 0.21, "elastically_stable": true, "elastic_constants_GPa": {"C11": 111, "C12": 43.4, "C44": 57.7}, "density_g_per_cm3": 4.22, "hydrostatic_bulk_modulus_GPa": 65.8, "bulk_modulus_bounds_GPa": [65.8, 65.8], "shear_modulus_bounds_GPa": [44.8, 48.1], "universal_anisotropy_index": 0.36, "bulk_over_shear_modulus": 1.42, "young_moduli_along_x_y_z_GPa": [86.1, 86.1, 86.1], "linear_compressibilities_along_x_y_z_per_TPa": [5.07, 5.07, 5.07], "longitudinal_sound_speed_km_per_s": 5.5, "transverse_sound_speed_km_per_s": 3.32, "mean_sound_speed_km_per_s": 3.67, "debye_temperature_K": 392, "minimum_lattice_thermal_conductivity_W_per_m_K": 0.87}, "ground_state": {"method": "r²SCAN", "program": "dft", "energy_above_hull_meV_per_atom": 68, "magnetic_order": "none"}, "notes_on_the_results": {"notes": ["The remaining notes are on the crystal's structure and ground state.", "At its size, the gap in r²SCAN is typically 20 to 40% too narrow, by our tests, and can be under half the real one."]}, "run_times": {"this_property": ["r²SCAN relaxation in a fixed cell for the elastic constants, 2 runs (7 atoms, 500 k-points, 4 steps): 54 to 71 s each on 4 vCPUs (Intel Xeon 6975P-C)."]}}